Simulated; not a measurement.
{"formula": "Ba2Bi3", "space_group": "P4/mbm", "property": "relaxed structure and formation energy", "method": {"name": "r²SCAN+rVV10", "program": "dft"}, "notes": ["A learned potential took the relaxation's first steps, and DFT finished it. No distortion of lower symmetry was looked for, except any that an order of spins or orbitals brings, so the crystal may be unstable against one.", "The hull is built from a list of measured and predicted phases of these elements, in the same method. Most of those were relaxed by a learned potential and then loosely by DFT, which in a few left the potential's cell as it was.", "Without spin–orbit coupling, which lowers free atoms of Tl, Pb, Bi and Po, the cohesive energy is too high.", "The states at the Fermi level are averaged over about 0.1 eV.", "A label such as Bi1 counts that element's sites, in the structure's order.", "The formation energy is relative to bcc Ba and rhombohedral Bi."], "caution": "Some of these results are doubtful; see the notes after them.", "values": {"formation_energy_eV_per_atom": -0.896, "energy_above_hull_meV_per_atom": 57, "cohesive_energy_eV_per_atom": 3.31, "band_gap_eV": 0.0, "states_at_fermi_level_per_eV_per_atom": 0.59, "unenhanced_sommerfeld_coefficient_mJ_per_K2_per_mol_of_atoms": 1.39, "density_g_per_cm3": 7.8, "volume_Å3_per_atom": 38.4, "magnetic_order": "none", "formation_energy_with_spin_orbit_eV_per_atom": -0.888, "band_gap_with_spin_orbit_eV": 0.0, "states_at_fermi_level_with_spin_orbit_per_eV_per_atom": 0.86, "dimensions_of_bonding": 3, "is_polar": false, "nearest_neighbours_Å": {"Bi–Bi": 3.13, "Ba–Bi": 3.51}, "neighbours": {"Ba": "10 Bi (2 at 3.51, 4 at 3.69 and 4 at 4.09 Å)", "Bi1": "4 Bi at 3.42 Å and 8 Ba at 4.09 Å", "Bi2": "3 Bi (1 at 3.13 and 2 at 3.42 Å) and 6 Ba (2 at 3.51 and 4 at 3.69 Å)"}, "lowest_mixture_of_other_formulas": [{"formula": "Ba3Bi5", "space_group": "Fdd2", "share_of_atoms": 0.832, "formation_energy_eV_per_atom": -0.898, "structure_is_from": "Alexandria"}, {"formula": "Ba11Bi10", "space_group": "Immm", "share_of_atoms": 0.168, "formation_energy_eV_per_atom": -1.142, "structure_is_by_analogy": true}], "energy_above_that_mixture_meV_per_atom": 43}, "measured": ["Measured on Ba2Bi3 (Immm): band gap 0 eV (a metal, no gap).", "Measured on Ba2Bi3 (phase not stated): band gap 0 eV (a metal, no gap).", "Measured on Ba2Bi3 (Immm): volume 38.43 Å³/atom (293 K, diffraction)."], "structure": {"cell": {"a": 8.676, "c": 5.102}, "sites": [["Ba", "4g", 0.176, 0.676, 0], ["Bi", "2b", 0, 0, 0.5], ["Bi", "4h", 0.3724, 0.8724, 0.5]], "relaxed_in": "r²SCAN+rVV10", "before_relaxation": {"source": "a calculated one from the Alexandria database", "space_group": "P4/mbm", "cell": {"a": 8.789, "c": 5.165}, "sites": [["Ba", "4g", 0.1752, 0.6752, 0], ["Bi", "2b", 0, 0, 0.5], ["Bi", "4h", 0.3715, 0.8715, 0.5]]}}, "notes_on_the_results": {"notes": ["The values with spin–orbit coupling rest on a further run, with no atom moved. All the others leave it out. The coupling's change in the states at the Fermi level is only rough, above all near a band's edge, since its tetrahedra aren't corrected for the bands' curvature.", "The crystal lies 57 meV per atom above another structure of this formula, a measured one (COD 4311686) in space group Immm. That structure has a formation energy of −0.952 eV per atom and 38.5 Å³ per atom, and is listed with 5 atoms in its primitive cell. On its own mesh of k-points, that structure's gap is zero in r²SCAN+rVV10.", "No moments survive from a start with parallel spins.", "Spin–orbit coupling's change in the states at the Fermi level is so large that it may come from a sharp peak in the density of states, and is then unreliable."], "on_the_method": {"known_error": "On compounds with a large volume per atom in our tests, it missed measured formation enthalpies by 0.06 eV per atom and volumes by 1.7% on average. Its competing phases and elements may have used any of our builds. Put on one zero, their energies agreed within 0.13 meV per atom in nine of ten, but about one magnetic run in fifty ended in another state."}}, "run_times": {"relaxation_and_ground_state": ["The learned potential PET-MAD, first guess at the structure, which DFT may not use (10 atoms): 7 s on 4 vCPUs (AMD EPYC).", "r²SCAN+rVV10 single point, 3 runs (10 atoms): from 15 s (80 k-points, light settings) to 26 s (80 k-points, spin-polarised, light settings) on 4 vCPUs (Intel Xeon), summing to 64 s.", "r²SCAN+rVV10 relaxation, 2 runs (10 atoms): 13 s (90 k-points, 5 steps) and 16 s (250 k-points, 4 steps) on 16 vCPUs (Intel Xeon).", "r²SCAN+rVV10 single point with band energies (10 atoms, 128 k-points, bands at 74 k-points): 14 s on 16 vCPUs (Intel Xeon).", "r²SCAN+rVV10 single point with density of states (10 atoms, 54 k-points, 432-point k-mesh for the density of states): 12 s on 16 vCPUs (Intel Xeon).", "r²SCAN+rVV10+SOC single point with density of states (10 atoms, 54 k-points, 432-point k-mesh for the density of states): 42 s on 16 vCPUs (Intel Xeon).", "Together these used 31 vCPU-minutes."]}}